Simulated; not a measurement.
{"formula": "Sc2O3", "space_group": "Ia-3", "property": "point defect", "of": {"defect": "Mg on Sc's site", "site": ["Sc", "24d", 0.2859, 0, 0.25]}, "method": {"name": "DD-RSH-CAM supercell at one k-point, with the atoms relaxed from where r²SCAN left them after a search in PBEsol, and corrected for its size, with r²SCAN's changes of energy in a larger supercell of 160 atoms", "program": "VASP 6.6.1, with our DFT code for the band gap and the permittivities, and pydefect 0.10.1 for the correction", "known_error": "Four deep acceptors' levels were 0.4 to 1.2 eV deeper than measured; those tests had no larger supercell and no relaxation in the hybrid."}, "notes": ["This Mg has no valence electron left to give once the defect's charge is −1, so at +1 the further holes are on the host's atoms, some of which may have formed a new bond. Only the nearest neighbours are listed, so longer bonds may be left out. An element's sites are numbered in the order in which the structure lists them.", "In our tests on nine oxides of Zn, Cd or main-group metals, DD-RSH-CAM's gap was always wider than the measured one, by 0.7 eV on average. So this gap may be too wide, and levels may lie nearer one edge or both than is given.", "The remaining notes are on the crystal's structure and ground state.", "The gap in r²SCAN is typically 20 to 30% too narrow, by our tests."], "caution": "Some of these results are doubtful; see the notes after them.", "values": {"host_band_gap_eV": 7.29, "stable_charges": [1, -1], "further_charges_may_be_stable": true, "transition_levels": [{"charges": "+1/-1", "above_valence_band_eV": 1.92, "below_conduction_band_eV": 5.36}]}, "structure": {"cell": {"a": 9.836}, "sites": [["Sc", "8a", 0, 0, 0], ["Sc", "24d", 0.2859, 0, 0.25], ["O", "48e", 0.0955, 0.1415, 0.6312]], "relaxed_in": "r²SCAN", "starting_structure": "a measured one from the Crystallography Open Database"}, "ground_state": {"method": "r²SCAN", "program": "our DFT code", "energy_above_hull_meV_per_atom": 0, "magnetic_order": "none"}, "notes_on_the_results": {"notes": ["Charges from +3 to −1 were calculated, in a supercell of 80 atoms whose images lie 9.8 Å apart. There, at one mean-value k-point, away from Γ, VASP relaxed 35 defect structures with PBEsol, and then, with r²SCAN, the best at each charge that the defect held. A relaxation stops, often at its first step in the second functional, once it is predicted to gain under 4 meV more in the first or 8 meV in the second, and that gain is counted. One that runs out of steps may have up to 50 meV left. The size correction (after Kumagai and Oba) uses a static permittivity of 15.6. Each of two sites of Sc had its own search through the charges. The numbers here are for the site Sc2, on which the defect costs least in r²SCAN, to within 0.05 eV, at a charge of 0.", "VASP then relaxed the perfect cell and four of the defect's structures in DD-RSH-CAM, on the same lattice. The perfect cell's atoms moved by up to 0.02 Å, which gained 0.05 eV, and the defect's structures were given the same moves beforehand. The valence-band top is the perfect cell's highest level, moved by r²SCAN's step from its k-point to the true top. The gap of 7.29 eV is DD-RSH-CAM's by our DFT code on r²SCAN's structure, plus the 0.05 eV by which relaxing widened it at the cell's k-point. DD-RSH-CAM's share of exact exchange falls from 100% at short range to 24% at long range, which is the inverse of the crystal's electronic permittivity, and is half way between at 0.3 Å.", "With r²SCAN, VASP also relaxed the states that are stable or nearly so in a larger supercell, of 160 atoms whose images lie 13.9 Å apart, and corrected them likewise. That changed their energies by +0.02 eV at +1, −0.01 eV at 0 and +0.03 eV at −1. DD-RSH-CAM wasn't run in that cell, and its energies at those charges are given the same changes.", "As the Fermi level rises through the gap, the defect's charge goes from +1 to −1. (+1/−1) lies 1.92 eV above the valence-band top and 5.36 eV below the conduction-band bottom. It takes more than one electron at once, but there the charge 0 lies 0.01 eV higher, so near that a negative U isn't shown.", "Counting from the valence-band top, the study from r²SCAN's energies, in HSE06's gap of 5.7 eV, has (+1/0) unsettled at 0.71 eV; (0/−1) at 1.07 eV. That puts (0/−1) 4.63 eV below HSE06's conduction-band bottom. That study's energy at a charge of 0 isn't plain r²SCAN's, whose self-interaction tends to spread a carrier. The trapped hole's energy is taken from its orbital, as calculated in the same structure without that carrier.", "At a charge of −1, it has 6 O at 2.07 to 2.18 Å, where Sc had 6 O at 2.08 to 2.15 Å. At a charge of +1, it has 6 O at 2.03 to 2.12 Å, where Sc had 6 O at 2.08 to 2.15 Å, and 2 O atoms have moved 0.7 Å off their sites.", "The defect's own relaxation in DD-RSH-CAM gained 0.07 eV at +1, 0.77 eV at 0 and 0.01 eV at −1. With self-interaction taken out, the study in r²SCAN traps a hole 1.07 eV from the valence-band top, at a charge of 0. Methods can differ by half an eV or more on such a carrier, even on one structure.", "The following capture's numbers are only for information, and aren't settled, since one of its two states isn't counted as stable. At a charge of 0 the defect can capture an electron from the conduction-band bottom, which frees 5.38 eV. The atoms then move, by 2.4 amu^½ Å in mass-weighted distance, and give 1.57 eV to phonons, so the emission peaks at 3.81 eV. Of that relaxation, 0.32 eV is the correction for the cell's size, mostly for the ions' polarisation beyond it. The motion and its forces are only those within the cell. By the forces that set off that motion, the phonons' mean energy is 58 meV, and so the Huang–Rhys factor is 27. That makes the band 0.71 eV wide at half its height in the cold, and 0.79 eV at 300 K. The two states' parabolas cross 2.3 eV up, which is the classical barrier to capture without light. Any error in DD-RSH-CAM's gap passes into these energies. This capture is at the level (0/−1), 1.91 eV above the valence-band top and 5.38 eV below the conduction-band bottom. That isn't among the levels above, since the state at a charge of 0 misses being stable by 0.01 eV where it comes nearest. In that state, with one unpaired electron and 76% of the atoms' spin on one O, it has 5 O at 1.96 to 2.14 Å, where Sc had 6 O at 2.08 to 2.15 Å (of which 1 O is now 2.58 Å away).", "The levels on the other site are only for information, and are from r²SCAN's energies in the first supercell, counted from HSE06's valence-band top. On Sc1 it costs 0.08 eV less in mid-gap, and has (+1/0) unsettled at 0.15 eV; (0/−1) at 0.86 eV.", "The remaining notes are on the crystal's structure and ground state.", "Only estimates put some other structures of this formula higher, so one may still be lower. They rest partly on a stored DFT result in ABINIT's r²SCAN, shifted by a fit to the scale of our DFT code's r²SCAN, and partly on a structure that a learned potential relaxed, and DFT didn't."]}, "run_times": {"this_property": ["Our DFT code, r²SCAN DFPT permittivity and Born charges with their ground state (40 atoms, 3×3×3 k-mesh, further k-points of its own for the field's response): 35 s on 16 vCPUs (AMD EPYC).", "Our DFT code, RPA@r²SCAN dielectric matrix at one q-point with its ground state (40 atoms, 1 k-point, 1,985 empty bands, 150 eV screening cutoff): 77 s on 16 vCPUs (Intel Xeon).", "Our DFT code, DD-RSH-CAM single point (40 atoms, 3×3×3 k-mesh): 1.9 min on 16 vCPUs (AMD EPYC).", "Our DFT code, DD-RSH-CAM's screened stand-in single point with band energies (40 atoms, 3×3×3 k-mesh, bands at 3 k-points): 4.7 min on 16 vCPUs (Intel Xeon).", "Our DFT code, r²SCAN single point (40 atoms, 3×3×3 k-mesh): 9 s on 4 vCPUs (AMD EPYC).", "Our DFT code, HSE06 single point with band energies (40 atoms, 3×3×3 k-mesh, bands at 3 k-points): 2.1 min on 16 vCPUs (AMD EPYC).", "Our DFT code, r²SCAN single point with band energies (40 atoms, 4×4×4 k-mesh, bands at 4 k-points): 6 s on 16 vCPUs (AMD EPYC).", "Our DFT code, r²SCAN DFPT Γ-point phonons, permittivity and Born charges with their ground state (40 atoms, 3×3×3 k-mesh, further k-points of its own for the field's response): 77 s on 16 vCPUs (AMD EPYC).", "pydefect, finite-size charge corrections, 53 runs: 2 to 4 s each on 4 vCPUs, summing to 2.1 min.", "Its runs, timed or not, include those on the perfect crystal, and the semilocal search for the defect's structures."]}}